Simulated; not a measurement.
{"formula": "FeVO4", "space_group": "Imma", "property": "Bader charges", "method": {"name": "r²SCAN+U (U = 2.5 eV on Fe and 1 eV on V), with Bader's analysis of the density", "program": "our DFT code", "known_error": "In our tests on over 100 crystals, our DFT code's and VASP's mean charges of an element differed by 0.01 e in the median, and by about 0.3 e at most, in perchlorates, where our DFT code's match a calculation with all the electrons."}, "notes": ["Sites are numbered by element in the order of the structure's list, and are given only where an element's atoms differ by 0.05 e or more.", "A Bader charge is not an oxidation state: in a salt it's usually smaller, and in an alloy it also counts how the atoms share the space.", "Our own script averages the atoms' charges, and gives any maximum of the density on a bond between two like atoms of a non-metal or metalloid to those atoms.", "The remaining notes are on the crystal's structure and ground state.", "In our tests on oxides, the gap in r²SCAN with a U missed measured ones by 0.5 eV on average, and was about as often too wide as too narrow.", "r²SCAN+U can choose the wrong magnetic order, or give one to a crystal that really has none."], "caution": "The crystal's structure or ground state is in some doubt; see the notes after the results.", "values": {"mean_charges_e": {"Fe": 2.0, "V": 2.33, "O": -1.08}, "charges_of_unlike_sites_e": {"O1": -1.15, "O2": -1.01}, "mean_basin_volumes_Å3": {"Fe": 7.5, "V": 6.7, "O": 12.2}}, "structure": {"cell": {"a": 6.064, "b": 6.099, "c": 6.791}, "sites": [["Fe", "4c", 0.25, 0.25, 0.25], ["V", "4e", 0, 0.25, 0.7016], ["O", "8h", 0, 0.0393, 0.2278], ["O", "8i", 0.2208, 0.25, 0.5519]], "relaxed_in": "r²SCAN+U (U = 2.5 eV on Fe and 1 eV on V)", "starting_structure": "a calculated one from the Alexandria database"}, "ground_state": {"method": "r²SCAN+U", "program": "our DFT code", "energy_above_hull_meV_per_atom": 38, "magnetic_order": "antiferromagnetic"}, "notes_on_the_results": {"notes": ["The remaining notes are on the crystal's structure and ground state.", "Another structure of this formula, a measured one (COD 1525160) in space group P-1, lies 38 meV per atom below the crystal."]}, "run_times": {"this_property": ["Our DFT code, r²SCAN+U single point with Bader charges (12 atoms, 288 k-points, spin-polarised): 10 s on 16 vCPUs (AMD EPYC)."]}}